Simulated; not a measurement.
{"fragment": "TaBr5", "formula": "TaBr5", "covered_by": "Cl*, 12 in the cell, or 7.9 a nm²", "face": "TaSi₂(10-12)", "about": "Part of a network of reactions for the thermal atomic layer deposition of TaSi2 on itself. The slab was cut from the crystal at rev-vdW-DF2's lattice (a = 4.800, c = 6.586 Å), and is 7.6 Å thick, with its lowest 52% of atoms held and Si outermost. In rev-vdW-DF2 it had the lowest surface energy of 24 endings of 6 low-index faces that aren't polar, each in its smallest cell, at chemical potentials midway between those of the film's equilibria with its two neighbouring solids. In rev-vdW-DF2's tests of this slab with Cl, CO and an adatom, a finer k-mesh than the energies' moved an energy of adsorption by up to 0.009 eV (0.6%), a wider cell (where the site was the same) by 0.01 eV (0.7%), and more held layers by 0.06 eV (3.8%), where the percentages are of those energies' mean size.", "method": "Plane-wave PAW DFT in our DFT code. rev-vdW-DF2 made the structures and vibrations, from starts that learned potentials proposed, and r²SCAN+rVV10, optB88-vdW and RPBE are single points on those structures. optB88-vdW is close kin to rev-vdW-DF2, so their agreement shows little. RPBE has no dispersion, so it binds large fragments too weakly, to the slab and to each other. A star marks what is adsorbed. Energies are electronic, with no zero-point energy unless they say so. PET-MAD ran with D3 dispersion. The slab is Ta27Si60, with its lowest 45 atoms held, in a cell of 1.53 nm² by 27.5 Å, with a dipole correction. Its k-mesh is 2×2 shifted for structures and 3×3 shifted for energies, which are extrapolated from a Gaussian smearing of 0.2 eV. Each energy had a search for lower electronic states. rev-vdW-DF2's also tested for a magnet, and the other methods have spin only where it found one. In a bond or a structure the slab's atoms are marked (s) and the layer's (l), and z is from the slab's highest atom under the layer alone. Atoms count as bonded within 1.22 times the sum of their covalent radii plus 0.1 Å, and hollows of different stacking aren't told apart. Wavenumbers are with the slab held still, so by the reduced mass the stretch of a bond to one of its atoms is too low, by up to about half where that atom is much the lighter. The layer is held still too, so the stretch of a heavy atom's bond to one of its light atoms can be several times too low. The layer's copies are spectators, and whatever the equation names is added to them. Every structure has that same count, which stay whole on the slab but are arranged anew, and its energy is taken against the layer alone, as its own search arranged it, which needn't be the lowest way. What is added can squeeze the spectators into the rest of a small cell, which can cost more than on a wide face at this coverage. Only a metal atom that is added, bare or in a complex, may bond to spectators, and not if one of its ligands is their like. Any other bond to one counts as another species, and so as another step. Whether such a layer would form, or last at a process's temperature, isn't tested here.", "the_layer_alone_in_rev-vdW-DF2": {"copies_by_their_bonds": {"Cl to 1 Si and 1 Ta": 6, "Cl to 1 Si": 5, "Cl to 2 Ta": 1}, "it_rebuilds_the_face": "It moves atoms of the slab by up to about 1.3 Å."}, "known_errors": ["Against 9 binding energies of H, O and small molecules on Ru, Rh and Ir, derived from measurements, the mean absolute error was 0.33 eV (29% of the mean size) in rev-vdW-DF2, 0.49 (43%) in r²SCAN+rVV10, 0.33 (29%) in optB88-vdW and 0.29 (25%) in RPBE. In rev-vdW-DF2, all of them were too strong. RPBE's error is mostly that of NH₃ and two alkanes, which it binds too weakly or not at all. In rev-vdW-DF2, 7 differences between them of over 0.2 eV (0.61 on average) were 25% off, and 100% had the right sign. So rev-vdW-DF2 missed our pass mark (0.2 eV and 25%, with differences under 50% off and 85% right in sign). Trends between faces are barely tested. No measured case had a halogen, a precursor or a large ligand, or was on Mo or a compound.", "In all 26 whole reactions that were checked against tabulated enthalpies (of metal halides, carbonyls and RuO₄), all four methods put the way from the gaseous precursor to the film too far uphill, by a mean 1.6 to 1.9 eV a molecule (47% to 57% of the mean size). Their spread doesn't show this error, and how it's shared among the steps is unknown.", "That check is of clean faces. Among spectators only two values were checked, water's binding among O on Ru and CO's barrier to burning among O on Rh (with 0.44 of a layer, against the measured 0.5), and the mean absolute error was 0.18 eV (20% of the mean size) in rev-vdW-DF2, 0.33 (37%) in r²SCAN+rVV10, 0.18 (21%) in optB88-vdW and 0.27 (30%) in RPBE. These are too few for a pass.", "A lower arrangement may exist. A fragment that is no step's reactant has seldom had such a start.", "Of 161 random states and tops on covered faces, a search twice as long from another seed found one lower by over 0.1 eV for 29 (18%), by 1.12 eV at most, and only a higher one for 25. It found one for 1 of the 2 that had none.", "In 14 random cases with no spin in the narrower cells, VASP's r²SCAN+rVV10 gave the saddles' heights over their two ends within 0.008 eV of this program's on average (1.0% of their mean size), and 0.04 eV at worst."], "search": "The learned potential PET-MAD relaxed 112 starts, and then 144 changes to the lowest. The starts brought the free molecule down onto the layer or into a hole in it, or took its poses from the clean face, so a lower form may lie behind a barrier. One more had DFT's state on the clean face, held while the spectators settled. Some were set aside, as one of the slab's atoms left its site (15 starts); a spectator rose out of contact with the slab (3 starts); it broke up (1 start). Another learned potential relaxed the lowest again. DFT relaxed 5 of the proposed structures.", "reaction": "TaBr5(g) → TaBr5*", "its_energy_eV": {"covered": {"rev-vdW-DF2": -0.46, "r²SCAN+rVV10": -0.52, "optB88-vdW": -0.66, "RPBE": 0.4, "range": "1.06 eV, 208% of their mean size (0.20 eV without RPBE)", "signs": "differ, but only by RPBE's"}, "clean": {"rev-vdW-DF2": -2.17, "r²SCAN+rVV10": -2.22, "optB88-vdW": -1.99, "RPBE": -0.33}}, "rise_from_the_clean_face_eV": {"rev-vdW-DF2": 1.71, "r²SCAN+rVV10": 1.7, "optB88-vdW": 1.34, "RPBE": 0.73, "range": "0.98 eV, 72% of their mean size (0.37 eV without RPBE)", "signs": "agree"}, "in_rev-vdW-DF2": {"bonded": "it lies clear of the slab", "bonded_on_the_clean_face": "Ta to 4 Si and 2 Ta; Br to 1 Si (×2); Br to 1 Ta (×2)", "bonds_to_the_slab_Å": "none, and the nearest contact is 4.49 Å", "own_bonds_Å": {"Ta1–Br2": 2.39, "Ta1–Br3": 2.47, "Ta1–Br4": 2.49, "Ta1–Br5": 2.47, "Ta1–Br6": 2.47}, "bader_charge_e": 0.02, "bader_charges_e": {"Ta1": 2.12, "Br2": -0.36, "Br3": -0.43, "Br4": -0.45, "Br5": -0.43, "Br6": -0.42}, "work_function_eV": {"the_layer_alone": 5.41, "with_it": 5.23}, "wavenumbers_cm-1": "9 11 15 20 23 30 34 74 86 91 103 107 130 184 231 243 250 278", "to_the_nearest_spectators_Å": ["Ta1–Cl(l) 3.60", "Br4–Cl(l) 3.62", "Br4–Cl(l) 3.75"], "structure_Å": "Ta1 0.00 0.00 4.98; Br2 -0.11 -0.57 7.30; Br3 -2.30 -0.26 4.12; Br4 0.49 -2.24 4.00; Br5 -0.43 2.43 5.08; Br6 2.36 0.56 4.55; Cl(l) 0.20 1.09 1.55; Cl(l) -1.52 -1.94 1.01; Cl(l) 2.84 -1.22 1.27"}, "notes": ["TaBr5* is bound differently on the clean face (Ta to 4 Si and 2 Ta; Br to 1 Si (×2); Br to 1 Ta (×2)), so the two faces' values are of unlike states."], "doubts": ["Some of these results are doubtful; see the notes after them."], "notes_on_the_results": {"doubts": ["TaBr5*, with the layer, moves an atom of the slab by about 1.28 Å, so it doesn't simply lie on the face as that was cut.", "In rev-vdW-DF2 1 of 4 starts of TaBr5* on the clean face didn't stay as they were. The lowest of those became TaBr4* + Br*, 0.38 eV above the given state, which may be short-lived."]}, "run_times": ["a search for a fragment's layers with the learned potential PET-MAD (108 atoms): 3,490 s on 16 vCPUs (AMD EPYC).", "anneals by molecular dynamics, and relaxations with a learned potential, and not DFT (99 atoms): 97 s on one shared H100.", "relaxations with a learned potential, and not DFT, 2 runs (99 to 105 atoms): 2 s each on one shared H100.", "rev-vdW-DF2 relaxation of a slab in our DFT code, 10 runs (99 to 105 atoms): 101 to 807 s each on 16 vCPUs (AMD EPYC, Intel Xeon).", "rev-vdW-DF2 single point on a slab in our DFT code, with a search for lower electronic states, 6 runs (99 to 105 atoms): 54 to 910 s each on 16 vCPUs (AMD EPYC, Intel Xeon).", "a search for a fragment's poses with the learned potential PET-MAD (93 atoms): 1,384 s on 16 vCPUs (AMD EPYC).", "a search for a fragment's poses among spectators with the learned potential PET-MAD (105 atoms): 1,675 s on 16 vCPUs (Intel Xeon).", "a search for spectators' places around a held fragment with the learned potential PET-MAD (105 atoms): 462 s on 16 vCPUs (Intel Xeon).", "r²SCAN+rVV10 single point on a slab in our DFT code, with a search for lower electronic states, 4 runs (99 to 105 atoms): 179 to 391 s each on 16 vCPUs (AMD EPYC, Intel Xeon).", "optB88-vdW single point on a slab in our DFT code, with a search for lower electronic states, 4 runs (99 to 105 atoms): 91 to 321 s each on 16 vCPUs (AMD EPYC, Intel Xeon).", "RPBE single point on a slab in our DFT code, with a search for lower electronic states, 4 runs (99 to 105 atoms): 63 to 88 s each on 16 vCPUs (AMD EPYC, Intel Xeon).", "rev-vdW-DF2 force constants of an adsorbate by finite differences in our DFT code (105 atoms): 842 s on 16 vCPUs (AMD EPYC).", "rev-vdW-DF2 relaxation with a molecule's height held in our DFT code, with the learned potential PET-MAD choosing the steps (105 atoms): 373 s on 16 vCPUs (AMD EPYC).", "a run of our DFT code that needed more memory (105 atoms): 449 s on 16 vCPUs (AMD EPYC).", "rev-vdW-DF2 single point on a slab in our DFT code, with a search for lower electronic states (105 atoms): 237 s on 32 vCPUs (AMD EPYC)."]}